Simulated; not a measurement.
{"formula": "Ta4AlC3", "space_group": "P6_3/mmc", "property": "relaxed structure and ground state", "method": {"name": "LDA", "program": "dft", "in_general": "The crystal is relaxed with density functional theory in a plane-wave PAW code, using LDA, the local density approximation, with spin. DFT starts from a learned potential's guess (PET-MAD or PET-OMat) where that lies near the starting structure, and from the starting structure too where the guess goes far. A few collinear magnetic orders are tried wherever a moment survives, and the relaxation keeps the starting symmetry unless such an order lowers it. All this is at 0 K, for perfectly ordered crystals, without zero-point energy, spin–orbit coupling, a Hubbard U or long-range dispersion forces.", "caveats": ["Its PAW files were made for PBE, and in tests two programs' LDA formation energies typically differed by 0.01 eV per atom, and by 0.02 in oxides.", "Two forms have this group. This is α, of the Ti₄AlN₃ type, and β is calculated apart."]}, "structure": {"cell": {"a": 3.093, "c": 23.885}, "sites": [["Ta", "4e", 0, 0, 0.1574], ["Ta", "4f", "1/3", "2/3", 0.0552], ["Al", "2c", "1/3", "2/3", 0.25], ["C", "2a", 0, 0, 0], ["C", "4f", "1/3", "2/3", 0.6082]], "relaxed_in": "LDA", "starting_structure": "a measured one from the Crystallography Open Database", "before_relaxation": {"space_group": "P6_3/mmc", "cell": {"a": 3.112, "c": 24.111}, "sites": [["Ta", "4e", 0, 0, 0.158], ["Ta", "4f", "1/3", "2/3", 0.0548], ["Al", "2c", "1/3", "2/3", 0.25], ["C", "2a", 0, 0, 0], ["C", "4f", "1/3", "2/3", 0.6079]]}}, "values": {"volume_Å3_per_atom": 12.37, "density_g_per_cm3": 13.2, "formation_energy_eV_per_atom": -0.661, "band_gap_eV": 0.0, "magnetic_order": "none"}, "measured": ["Measured at an unlisted temperature: a = 3.112 Å and c = 24.111 Å (Etzkorn et al., Inorganic Chemistry, 2007; COD 4307746). The relaxed volume is 2.1% smaller. In the measured cell, the relaxed fractional coordinates put every atom within 0.02 Å of its measured place."], "notes_on_the_results": {"notes": ["Relaxed Ta₄AlC₃: space group P6_3/mmc, 16 atoms in the primitive cell, 12.37 Å³ per atom, 13.20 g/cm³", "Neighbours: Ta1 has 3 C at 2.14 Å, 3 Al at 2.84 Å and 9 Ta (3 at 3.02 and 6 at 3.09 Å). Ta2 has 6 C (3 at 2.19 and 3 at 2.22 Å) and 12 Ta (3 at 3.02, 6 at 3.09 and 3 at 3.19 Å) [TaC₆ octahedron]. Al has 6 Ta at 2.84 Å and 6 Al at 3.09 Å [anticuboctahedron]. C1 has 6 Ta at 2.22 Å. C2 has 6 Ta (3 at 2.14 and 3 at 2.19 Å).", "Formation energy: −0.661 eV per atom, from bcc Ta (space group Im-3m), fcc Al (space group Fm-3m) and graphite (space group P6_3/mmc).", "Magnetism: no moments. No lower state came from starting with parallel spins.", "Band gap (LDA): none, so it is a metal. The density of states at the Fermi level, averaged over about 0.1 eV, is 0.32 per eV per atom."]}, "run_times": {"this_calculation": ["LDA single point, 5 runs (16 atoms): from 4 s (242 k-points, light settings) to 28 s (242 k-points, spin-polarised, light settings) on 4 vCPUs, summing to 63 s.", "LDA relaxation (16 atoms, 288 k-points, 7 steps): 22 s on 16 vCPUs (Intel Xeon).", "LDA single point with band energies (16 atoms, 338 k-points, bands at 116 k-points): 5 s on 16 vCPUs (AMD EPYC).", "Together these used 11 vCPU-minutes."]}}